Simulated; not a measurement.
{"formula": "YZr2Cu4Si4", "space_group": "Immm", "property": "electric field gradients and quadrupole couplings", "method": {"name": "r²SCAN", "program": "dft", "known_error": "In our tests on 74 crystals, 83 quadrupole couplings of various elements lay typically 10% from the measured ones, and within 25% four times in five, though small ones can be far off."}, "notes": ["The gradients are for atoms at rest. Vzz is the tensor's principal value of largest size. A coupling is the size of eQVzz/h, for the isotope's tabulated quadrupole moment Q (Stone, IAEA, INDC(NDS)-0833, 2021). A site's number counts its element's sites in the structure's order."], "caution": "Some of these results are doubtful; see the notes after them.", "structure": {"cell": {"a": 3.954, "b": 6.523, "c": 13.18}, "sites": [["Y", "2a", 0, 0, 0], ["Zr", "4j", 0.5, 0, 0.3752], ["Cu", "8l", 0, 0.3081, 0.3285], ["Si", "4h", 0, 0.1827, 0.5], ["Si", "4i", 0, 0, 0.2199]], "relaxed_in": "r²SCAN", "starting_structure": "a calculated one from the Open Quantum Materials Database"}, "values": {"sites": {"Y": {"Vzz_1e21_V_per_m2": 1.11, "asymmetry": 0.3}, "Zr": {"Vzz_1e21_V_per_m2": 3.75, "asymmetry": 0.37, "isotope": "91Zr", "quadrupole_coupling_size_MHz": 15.9, "highest_NQR_line_MHz": 4.66}, "Cu": {"Vzz_1e21_V_per_m2": -1.51, "asymmetry": 0.75, "Vzz_axis": "towards a neighbouring Cu", "isotope": "63Cu", "quadrupole_coupling_size_MHz": 8.03, "highest_NQR_line_MHz": 4.38}, "Si1": {"Vzz_1e21_V_per_m2": 1.2, "asymmetry": 0.81}, "Si2": {"Vzz_1e21_V_per_m2": 3.15, "asymmetry": 0.39}}}, "ground_state": {"method": "r²SCAN", "program": "dft", "energy_above_hull_meV_per_atom": 42, "magnetic_order": "none"}, "notes_on_the_results": {"notes": ["By Löwdin's projections, Cu's d orbitals hold 9.68 electrons, and dxy + dx²−y² − (dxz + dyz)/2 − dz² is +0.01, with z along the axis of Vzz. These counts move charge from anions to cations, so they compare only between sites with like neighbours, and to about 0.03 electron. A positive imbalance makes Vzz more positive, but uneven p orbitals, which aren't counted, often outweigh it.", "At Y, Zr, Si1 and Si2, a coarser mesh of k-points may change the gradient by up to a quarter, or by 0.04 × 10²¹ V/m² where it is small.", "Where the asymmetry is near 1, Vzz's sign and axis say little."]}, "run_times": {"this_property": ["r²SCAN single point with electric field gradients (11 atoms, 1,080 k-points): 16 s on 16 vCPUs (AMD EPYC).", "r²SCAN single point with electric field gradients (11 atoms, 540 k-points): 28 s on 4 vCPUs (AMD EPYC).", "r²SCAN single point (11 atoms, 540 k-points): 41 s on 4 vCPUs (AMD EPYC).", "Together these used 8.9 vCPU-minutes."]}}